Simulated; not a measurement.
{"formula": "Tl3Th2PuTe6", "space_group": "C2/m", "property": "magnetic ground state among collinear orders", "method": {"name": "r²SCAN+rVV10", "program": "dft", "known_error": "On compounds of Ce, Yb and the actinides in our tests, it told rightly whether a magnet has a net moment or is an antiferromagnet in 29 of 41, and gave moments to 30 of 43 that have no magnetic order."}, "notes": ["The moments are spins alone, and a site's is that within a sphere whose radius is about 0.4 of its atom's shortest bond.", "The values with spin–orbit coupling rest on a further run, with no atom moved and the spins started along c. All the others leave it out. A small change in an actinide's spin doesn't show that the coupling matters little.", "The polarisation is averaged over about 0.1 eV.", "A partly filled 5f shell has several states in r²SCAN, and a calculation can end in one that is up to 0.1 eV per atom above the lowest, with another gap and another ranking of the magnetic orders. In our tests, r²SCAN's volumes for metals with moments on plutonium ran from 6% too small to 10% too large.", "The moments on plutonium are the spins alone, without the orbital moment, which opposes the spin and is usually as large or larger. The real moments on plutonium, and their order, may be quite different, and in many such metals they vanish. With five 5f electrons plutonium's real moment is about 1 μB at most, and with six it is zero, so a larger spin here doesn't mean a larger real moment.", "r²SCAN+rVV10 can give a metal moments that are too large, or that the real one lacks, and can choose the wrong order."], "caution": "Some of these results are doubtful; see the notes after them.", "values": {"magnetic_order": "ferromagnetic", "kind_of_order_is_decided_in_this_method": false, "net_moment_μB_per_formula_unit": 6.99, "magnetisation_T": 0.19, "site_moments_μB": {"Th": 0.22, "Pu": 5.4}, "spin_polarisation_at_fermi_level_percent": 77, "with_spin_orbit": {"sizes_of_spin_moments_μB": {"Th": 0.22, "Pu": 5.16}, "net_spin_moment_μB_per_formula_unit": 6.8}, "without_it_on_the_same_k_points": {"sizes_of_spin_moments_μB": {"Th": 0.21, "Pu": 5.4}, "net_spin_moment_μB_per_formula_unit": 6.9}, "list_of_orders": [{"order": "parallel spins", "energy_meV_per_magnetic_atom": 0}, {"order": "spins opposed in none of the Pu–Pu pairs at 7.72 Å and half at 8.66 Å", "energy_meV_per_magnetic_atom": 28}, {"order": "spins opposed in none of the Pu–Pu pairs at 7.72 Å and all at 8.66 Å", "energy_meV_per_magnetic_atom": 28}, {"order": "spins opposed in 2/3 of the Pu–Pu pairs at 7.72 Å and none at 8.66 Å", "energy_meV_per_magnetic_atom": 54}]}, "structure": {"cell": {"a": 7.711, "b": 13.375, "c": 8.658, "beta": 107.31}, "sites": [["Tl", "2a", 0, 0, 0], ["Tl", "4g", 0, 0.3354, 0], ["Th", "4h", 0, 0.1676, 0.5], ["Pu", "2d", 0, 0.5, 0.5], ["Te", "4i", 0.2365, 0, 0.7229], ["Te", "8j", 0.2442, 0.3316, 0.726]], "relaxed_in": "r²SCAN+rVV10", "starting_structure": "a calculated one from the Alexandria database"}, "ground_state": {"method": "r²SCAN+rVV10", "program": "dft", "energy_above_hull_meV_per_atom": 64}, "notes_on_the_results": {"notes": ["By their coarse meshes of k-points, the list's energies can be several meV off.", "The magnetic order is undecided, since the lowest states are too close to rank with confidence. One of them has opposed spins and no net moment, and the values are for another.", "This is the lowest state found from seven collinear starts. The list's distances and energies, per Pu, are from rougher runs with fewer k-points, on the structure relaxed from parallel spins. With the full k-points, and relaxed only where that promised a gain, the best other state (spins opposed in none of the pairs at 7.72 Å and all at 8.66 Å) lies within 0.1 meV per Pu of it. The list leaves out further states, from +56 up.", "The minority spin has a gap of 1.37 eV, with the Fermi level within 0.05 eV of its upper edge. DFT can miss strong correlation in the 5f bands of plutonium, so the real states at the Fermi level may be quite different.", "Spin–orbit coupling takes the ground state's density of states at the Fermi level from 0.43 to 0.59 per eV per atom. So large a change may come from a sharp peak, and is then unreliable."]}}